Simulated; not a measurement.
{"formula": "CsKHg2Sb2", "space_group": "P-3m1", "property": "band gap", "method": {"name": "HSE06, without phonons or spin–orbit coupling, but for the values that name the coupling", "program": "dft", "known_error": "In our tests HSE06 closed several narrow gaps, of up to 0.3 eV, and an optical one of 0.75 eV. A zero can also be false where the real crystal has a lower symmetry."}, "notes": ["The change that spin–orbit coupling makes to the gap is from HSE06 made self-consistent with it.", "A gap that the coupling opens usually lies between inverted bands.", "The remaining notes are on the crystal's structure and ground state.", "The ground state's two gaps alone don't show whether spin–orbit coupling has inverted the bands."], "caution": "The crystal's structure or ground state is in some doubt; see the notes after the results.", "values": {"band_gap_eV": 0.0, "band_gap_with_spin_orbit_eV": 0.27}, "structure": {"cell": {"a": 4.838, "c": 10.718}, "sites": [["Cs", "1a", 0, 0, 0], ["K", "1b", 0, 0, 0.5], ["Hg", "2d", "1/3", "2/3", 0.2797], ["Sb", "2d", "1/3", "2/3", 0.734]], "relaxed_in": "r²SCAN+rVV10", "starting_structure": "a calculated one from the Open Quantum Materials Database"}, "ground_state": {"method": "r²SCAN+rVV10", "program": "dft", "energy_above_hull_meV_per_atom": 0, "band_gap_eV": 0.0, "band_gap_with_spin_orbit_eV": 0.2, "magnetic_order": "none"}, "notes_on_the_results": {"notes": ["The valence and conduction bands overlap, by at least 0.06 eV.", "The remaining notes are on the crystal's structure and ground state.", "The ground state's bands, in r²SCAN+rVV10, touch or overlap only slightly, and that functional can close a real gap."]}, "run_times": {"this_property": ["HSE06 single point with band energies (6 atoms, 72 k-points, bands at 3 k-points): 32 s on 16 vCPUs (Intel Xeon).", "HSE06+SOC single point with band energies, 3 runs (6 atoms, 72 k-points): from 3.7 min (bands at 3 k-points) to 5.9 min (bands at 15 k-points) on 16 vCPUs (Intel Xeon), summing to 14 min.", "Together these used 3.9 vCPU-hours."]}}